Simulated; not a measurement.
{"formula": "RbNa3Pa4S12", "space_group": "Im-3", "property": "effective masses", "method": {"name": "r²SCAN+rVV10 without spin–orbit coupling or phonons, as the bare bands' conductivity masses, averaged over each edge's carriers at 300 K", "program": "The DFT code and BoltzTraP2 26.3.1"}, "notes": ["The distance to the next band is the least at one k-point, among the states within 0.1 eV of the edge.", "In reality an actinide's 5f bands are much changed by spin–orbit coupling and by correlation, which are left out, so the figures for any edge that is made of them are only a rough guide.", "Coordinates of k are in the reciprocal axes of the conventional cell.", "The remaining notes are on the crystal's structure and ground state.", "Few compounds of Pa have been made, so a missing competing phase is likelier than usual.", "The gap in r²SCAN+rVV10 is typically 20 to 30% too narrow, by our tests.", "With spin–orbit coupling a gap in r²SCAN+rVV10 is usually too narrow, so it needn't be nearer the real one than the gap without."], "caution": "Some of these results are doubtful; see the notes after them.", "values": {"electron_mass_mₑ": 6.4, "electron_density_of_states_mass_mₑ": 16, "effective_density_of_conduction_states_at_300_K_per_cm3": 1.7e+21, "conduction_bottom_at": "Γ", "distance_to_the_next_conduction_band_eV": 0.0, "hole_mass_mₑ": 3.5, "hole_density_of_states_mass_mₑ": 12, "effective_density_of_valence_states_at_300_K_per_cm3": 1.1e+21, "valence_top_at": "near k = (0.8, 0, 0)", "distance_to_the_next_valence_band_eV": 0.0}, "structure": {"cell": {"a": 10.095}, "sites": [["Rb", "2a", 0, 0, 0], ["Na", "6b", 0, 0.5, 0.5], ["Pa", "8c", 0.25, 0.25, 0.25], ["S", "24g", 0, 0.1934, 0.297]], "relaxed_in": "r²SCAN+rVV10", "starting_structure": "a calculated one from the Alexandria database"}, "ground_state": {"method": "r²SCAN+rVV10", "program": "dft", "energy_above_hull_meV_per_atom": 44, "magnetic_order": "none"}, "notes_on_the_results": {"notes": ["Three bands meet at the conduction bottom, to within 5 meV.", "HSE06 puts the conduction bottom at H, so the electrons' masses may differ from these.", "With spin–orbit coupling the conduction bottom is at H, so the electrons' masses may differ from these."], "on_the_method": {"known_error": "We have no test on bands as narrow as its electrons' and holes', whose masses depend strongly on the functional, and whose real carriers often hop as small polarons."}}, "run_times": {"this_property": ["r²SCAN+rVV10 single point with band energies, 6 runs (20 atoms, 3×3×3 k-mesh): from 8 s (bands at 11 k-points) to 54 s (bands at 320 k-points) on 16 vCPUs (Intel Xeon), summing to 2.9 min.", "r²SCAN+rVV10 single point with band energies (20 atoms, 3×3×3 k-mesh, bands at 1 k-point): 14 s on 4 vCPUs (Intel Xeon).", "BoltzTraP2, band interpolation and Boltzmann transport (20 atoms, 30 bands, 494 irreducible k-points): 17 s on 4 vCPUs (AMD EPYC).", "Together these used 48 vCPU-minutes."]}}